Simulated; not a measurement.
{"material": "amorphous Si₅₇H₃₅C₈ at 2.213 g/cm³", "nominal_atomic_percent": {"C": 8.0, "H": 35.0, "Si": 57.0}, "how_its_cells_were_made": "Learned potentials (NEPs) cooled 6 melts of about 132 atoms (starting temperature 2100 to 3300 K) at 4.6 to 7.3 K/ps, at the stated density. Of several coolings of each, the amorphous one of lowest energy was annealed by the learned potential PET-MAD. The amorphous ones were 6 from NEP89. VASP, in r²SCAN+rVV10 without spin, then relaxed each glass's atoms at 0 K. Springs hindered gas molecules from forming while it was hot. The density is an input. So fast a quench leaves far more dangling bonds than a real film has, and the composition may really crystallise or unmix.", "caution": "Some of these results are doubtful; see the notes after them.", "remarks": ["Some of these results are doubtful; see the notes after them."], "cells": 6, "density": {"method": "It's an input.", "g_per_cm3": 2.21}, "pressure": {"method": "The static pressure at that density, in r²SCAN+rVV10 by our DFT code.", "known_error": "It was within 1.5 GPa of VASP's in 19 films. It depends on the quench, and isn't a prediction of a deposited film's stress.", "gpa": 6.5}, "thermal_conductivity": {"method": "Calculated by the harmonic theory of Allen and Feldman, in r²SCAN+rVV10 without spin, by our plane-wave PAW DFT code. That relaxed each cell's atoms again at its volume, to 0.003 eV/Å, and found its force constants by perturbation theory, at 500 eV and the k-point (¼, ¼, ¼). They were interpolated to 4×4×4 wavevectors, with the long-ranged forces of the Born charges. Those forces are left out in cells 1, 3, 4, 5 and 6, where the filled and empty levels at that k-point, which may be a defect's, lie within 0.5 eV, and the levels there are smeared by 0.05 eV. A mode's diffusivity sums its couplings to the others by the heat flux, and we gave that sum's delta function a Gaussian's standard deviation of 1.1 to 1.2 meV, which is four spacings of the lower half of the modes. The modes have Bose–Einstein statistics, and the structure is frozen at every temperature. Anharmonicity, the long free paths of sound waves, any electrons' heat and a film's interfaces are left out.", "known_error": "It failed its check, and can read far too low. For 17 films of silicon nitride, silicon and carbon at room temperature, it gave a median 0.7 of the measured value, and 0.4 to 1.0 for eight in ten. It told them apart no better than one constant does. Hydrogenated silicon came out at a third of the measured value, and a bulk diamond-like carbon at under a tenth. Three carbon films read 0.8 to 1.5 at room temperature, and 0.4 to 0.9 at 100 K.", "numerical_tests": "In tests on ten networks' cells, more k-points moved the value at 300 K by 1% or less, and the Born charges' forces by up to 3%. Twice the atoms raised silicon's by 11%. VASP's force constants, with our own sum, agreed within about 1% in one cell.", "cautions": ["Some of these results are doubtful; see the notes after them."], "at_300_k_w_per_m_k": 0.592, "its_standard_error_over_the_cells": 0.006, "by_cell_at_300_k_w_per_m_k": {"1": 0.574, "2": 0.596, "3": 0.589, "4": 0.584, "5": 0.617, "6": 0.588}, "thermal_diffusivity_at_300_k_mm2_per_s": 0.31, "by_temperature_w_per_m_k": {"100 K": 0.368, "150 K": 0.472, "200 K": 0.532, "250 K": 0.568, "300 K": 0.592, "400 K": 0.618, "500 K": 0.632, "600 K": 0.639}, "notes_on_the_results": {"cautions": ["In cells 2, 3 and 6, halving or doubling the Gaussian changes the value at 100 K by 10%."]}}, "minimum_thermal_conductivity": {"method": "Cahill and Pohl's formula, for comparison, with the speeds of sound from Voigt's averages of VASP's r²SCAN+rVV10 elastic constants. For those a learned potential proposed how the ions follow a strain.", "known_error": "For 17 films, the value at 300 K was a median 0.75 of the measured one, and 0.55 to 1.5 for eight in ten. It told them apart no better than one constant does.", "longitudinal_and_transverse_speeds_km_per_s": [7.4, 4.03], "at_300_k_w_per_m_k": 1.2, "at_high_temperature_w_per_m_k": 1.6}, "thermodynamics": {"method": "Our harmonic sums over the same r²SCAN+rVV10 modes of our DFT code, at constant volume.", "known_error": "They weren't checked against measurements. They leave out anharmonicity, expansion, the glass transition and the configurational entropy.", "heat_capacity_j_per_g_k": {"100 K": 0.342, "150 K": 0.523, "200 K": 0.668, "250 K": 0.777, "300 K": 0.862, "400 K": 0.98, "500 K": 1.06, "600 K": 1.12}, "vibrational_entropy_at_300_k_j_per_k_and_mole_of_atoms": 15.0, "zero_point_energy_mev_per_atom": 139.0}, "vibrations": {"method": "Our sums over the same harmonic r²SCAN+rVV10 modes and Allen–Feldman diffusivities of our DFT code, with the cells pooled. A participation ratio is 1 where all atoms share a mode's energy equally.", "known_error": "They weren't checked against measurements. In four cells of various glasses, VASP's wavenumbers agreed within about 5 cm⁻¹ (root mean square). So small a cell describes the lowest band poorly, and overstates a localised mode's participation ratio.", "columns": ["per cent of the modes", "their mean diffusivity in mm²/s", "per cent of the conductivity at 300 K", "their mean participation ratio at Γ", "per cent of the infrared intensity at Γ, by the Born charges of cell 2"], "by_wavenumber_per_cm": {"0 to 200": [23.4, 0.541, 66.1, 0.39, 4.8], "200 to 400": [20.1, 0.276, 25.4, 0.31, 7.1], "400 to 600": [23.6, 0.095, 8.1, 0.19, 14.5], "600 to 800": [8.6, 0.017, 0.3, 0.04, 35.2], "800 to 1000": [3.2, 0.007, 0.0, 0.04, 5.1], "1000 to 1200": [1.2, 0.001, 0.0, 0.05, 0.4], "1200 to 1400": [3.8, 0.004, 0.0, 0.05, 5.5], "1400 to 1600": [4.4, 0.009, 0.0, 0.05, 1.7], "1800 to 2000": [0.1, 0.0, 0.0, 0.01, 0.0], "2000 to 2200": [1.9, 0.0, 0.0, 0.01, 8.2], "2200 to 2400": [2.1, 0.001, 0.0, 0.01, 7.4], "2800 to 3000": [0.3, 0.0, 0.0, 0.01, 0.1], "3000 to 3200": [6.7, 0.002, 0.0, 0.02, 6.0], "3200 to 3400": [0.4, 0.001, 0.0, 0.01, 0.1]}}, "notes_on_the_results": {"caution": ["Some or all of this glass's cells have partly unmixed, into domains about as wide as a cell. So the values can depend on the cell's size, and needn't be a uniform glass's."], "remarks": ["The cells together hold free molecules, which a real film might lose: 3 C3H8, 12 CH4."]}, "run_times": ["r²SCAN+rVV10 relaxation, perturbation theory and Allen–Feldman sums in our DFT code, 5 runs (131 to 132 atoms): 1,456 to 2,892 s each on 16 vCPUs (AMD EPYC).", "r²SCAN+rVV10 relaxation, perturbation theory with a field and Allen–Feldman sums in our DFT code (131 atoms): 1,633 s on 16 vCPUs (AMD EPYC)."]}